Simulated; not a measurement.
{"material": "amorphous Co₄₉Fe₂₄Zr₁₅Si₁₂", "nominal_atomic_percent": {"Co": 49.0, "Fe": 24.0, "Si": 12.0, "Zr": 15.0}, "how_its_cells_were_made": "The learned potential PET-OMat-S 1.0 cooled 4 melts of about 100 atoms (starting temperature 2000 to 2200 K) at 22 to 24 K/ps, with its pressure corrected to DFT's, to 45% of their starting temperature, and then to 300 K in a few ps. VASP, in r²SCAN at one k-point, with collinear spin from a ferromagnetic start, then relaxed each glass's atoms and volume at 0 K. So fast a quench leaves more disorder than a real glass has, and the composition may really crystallise or unmix.", "cell": "Number 1 of 4. One cell's values scatter about the glass's.", "atoms_in_the_cell": {"Co": 48, "Fe": 24, "Si": 12, "Zr": 15}, "structure": {"method": "A learned potential's quench, relaxed in r²SCAN by VASP.", "cubic_cell_side_angstrom": 10.848, "positions_angstrom": {"Co": [[9.53, 0.54, 6.97], [8.51, 3.0, 6.82], [10.07, 9.02, 6.8], [4.26, 5.78, 5.1], [3.51, 5.25, 10.46], [0.16, 2.23, 7.53], [9.09, 6.43, 3.69], [4.82, 9.17, 0.83], [0.51, 6.75, 2.65], [7.0, 0.49, 4.08], [4.6, 2.33, 6.87], [1.67, 3.06, 3.16], [5.07, 3.22, 0.15], [2.17, 6.33, 6.66], [0.68, 9.35, 1.86], [4.07, 0.91, 0.78], [3.02, 8.65, 7.99], [7.95, 10.71, 8.98], [5.29, 10.49, 2.86], [6.73, 8.94, 9.7], [3.33, 1.24, 3.15], [6.75, 6.89, 8.21], [8.74, 9.58, 0.1], [4.24, 3.78, 8.71], [6.74, 2.76, 8.99], [8.87, 4.78, 5.42], [6.03, 7.33, 6.04], [7.55, 8.33, 3.98], [9.98, 3.84, 10.39], [8.26, 4.19, 3.18], [7.22, 6.36, 2.28], [3.92, 10.83, 7.23], [8.89, 1.33, 0.04], [1.91, 4.68, 4.73], [3.35, 5.38, 2.57], [0.58, 1.9, 9.92], [7.59, 9.09, 7.21], [7.84, 1.97, 2.5], [1.67, 8.86, 3.85], [7.01, 8.75, 1.54], [4.12, 3.38, 4.36], [8.52, 10.07, 5.32], [10.76, 6.57, 7.61], [4.57, 7.62, 9.86], [0.04, 8.47, 10.72], [6.88, 5.8, 4.54], [2.51, 1.84, 8.2], [5.91, 5.19, 9.6]], "Fe": [[3.23, 4.21, 6.6], [9.34, 7.88, 1.86], [1.41, 8.52, 6.14], [0.18, 4.29, 6.27], [1.79, 1.41, 1.29], [5.56, 2.06, 2.54], [10.56, 6.32, 10.06], [3.36, 10.19, 4.71], [0.97, 0.46, 3.25], [2.81, 2.65, 10.37], [9.08, 8.11, 8.74], [6.8, 2.93, 4.66], [10.27, 10.55, 9.06], [4.91, 1.17, 4.92], [8.48, 7.1, 6.1], [5.63, 4.61, 2.95], [1.36, 10.73, 7.48], [0.11, 6.54, 5.23], [10.14, 8.54, 4.2], [5.76, 9.65, 5.4], [4.15, 6.2, 7.98], [9.56, 5.37, 1.42], [4.74, 10.13, 9.5], [2.11, 6.89, 9.44]], "Si": [[3.8, 8.01, 5.88], [4.75, 1.57, 9.23], [3.57, 3.21, 1.87], [2.4, 6.8, 4.11], [9.02, 2.08, 8.82], [5.33, 8.78, 7.74], [10.73, 0.12, 0.51], [5.21, 6.11, 0.96], [3.02, 10.01, 2.17], [10.67, 4.59, 3.62], [0.24, 10.52, 5.29], [0.73, 8.55, 8.52]], "Zr": [[2.62, 7.52, 1.13], [7.74, 6.85, 10.7], [8.83, 4.99, 8.35], [4.98, 7.75, 3.33], [1.45, 4.42, 8.66], [9.01, 10.51, 2.61], [6.83, 0.97, 6.93], [1.34, 4.64, 0.95], [7.44, 3.78, 0.59], [10.22, 2.55, 1.81], [2.25, 10.3, 10.13], [6.57, 0.55, 0.42], [6.14, 4.51, 6.8], [9.64, 2.07, 4.78], [2.07, 1.87, 5.54]]}}, "density": {"method": "The volume that VASP's r²SCAN gave after the learned potential's quench.", "known_error": "Against 31 measured amorphous metals it was 3% high on average, and its root-mean-square error in a change was 9%.", "g_per_cm3": 7.64}}